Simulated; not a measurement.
{"formula": "BaZnF4", "space_group": "Cmc2_1", "property": "relaxed structure and ground state", "method": {"name": "r²SCAN", "program": "dft", "in_general": "The crystal is relaxed with density functional theory in a plane-wave PAW code, using r²SCAN, a meta-GGA functional, with spin. DFT starts from a learned potential's guess (PET-MAD or PET-OMat) where that lies near the starting structure, and from the starting structure too where the guess goes far. A few collinear magnetic orders are tried wherever a moment survives, and the relaxation keeps the starting symmetry unless such an order lowers it. All this is at 0 K, for perfectly ordered crystals, without zero-point energy, spin–orbit coupling, a Hubbard U or long-range dispersion forces."}, "values": {"volume_Å3_per_atom": 14.82, "density_g_per_cm3": 5.21, "formation_energy_eV_per_atom": -3.408, "cohesive_energy_eV_per_atom": 4.58, "band_gap_eV": 5.44, "least_direct_gap_eV": 5.44, "magnetic_order": "none"}, "structure": {"cell": {"a": 4.212, "b": 14.5, "c": 5.822}, "sites": [["Ba", "4a", 0, 0.1464, 0], ["Zn", "4a", 0, 0.4121, 0.0375], ["F", "4a", 0, 0.0779, 0.5483], ["F", "4a", 0, 0.3012, 0.2396], ["F", "4a", 0, 0.3311, 0.7672], ["F", "4a", 0, 0.4718, 0.3612]], "relaxed_in": "r²SCAN", "starting_structure": "a measured one from the Crystallography Open Database", "before_relaxation": {"space_group": "Cmc2_1", "cell": {"a": 4.204, "b": 14.573, "c": 5.848}, "sites": [["Ba", "4a", 0, 0.1474, 0], ["Zn", "4a", 0, 0.413, 0.037], ["F", "4a", 0, 0.0807, 0.5455], ["F", "4a", 0, 0.3022, 0.2374], ["F", "4a", 0, 0.3336, 0.7662], ["F", "4a", 0, 0.4712, 0.3626]]}}, "measured": ["Measured at 290 K: a = 4.204 Å, b = 14.573 Å and c = 5.848 Å (Posse et al., Acta Crystallographica B, 2009; COD 2104455). The relaxed volume is 0.8% smaller. In the measured cell, the relaxed fractional coordinates put every atom within 0.05 Å of its measured place."], "notes_on_the_results": {"notes": ["Relaxed BaZnF₄: space group Cmc2_1, 12 atoms in the primitive cell, 14.82 Å³ per atom, 5.21 g/cm³", "Neighbours: Ba has 11 F at 2.64 to 3.34 Å [2 more F at 3.91 Å]. Zn has 6 F at 1.96 to 2.11 Å [ZnF₆ octahedron, angles 78 to 97°]. F1 has 2 Zn at 2.11 Å (171° apart) and 3 Ba (1 at 2.81, 1 at 3.26 and 1 at 3.34 Å). F2 has 1 Zn at 1.99 Å and 3 Ba (1 at 2.64 and 2 at 2.70 Å). F3 has 1 Zn at 1.96 Å and 3 Ba (2 at 2.64 and 1 at 3.00 Å). F4 has 2 Zn at 1.97 and 2.07 Å (146° apart) and 2 Ba at 2.83 Å. The shortest Ba–Zn distance is 3.52 Å and Zn–Zn 3.87 Å.", "Formation energy: −3.408 eV per atom, from bcc Ba (space group Im-3m), hcp Zn (space group P6_3/mmc) and F₂ molecules.", "Magnetism: no moments survive from a start with parallel spins.", "Band gap (r²SCAN): 5.44 eV, direct, at Γ."]}, "run_times": {"this_calculation": ["r²SCAN single point, 2 runs (12 atoms): 12 s (216 k-points) and 19 s (48 k-points, spin-polarised) on 4 vCPUs (AMD EPYC).", "r²SCAN relaxation (12 atoms, 48 k-points, 7 steps): 30 s on 4 vCPUs (AMD EPYC).", "r²SCAN single point with band energies, 2 runs (12 atoms, 48 k-points): 8 s (bands at 28 k-points) and 17 s (bands at 83 k-points) on 4 vCPUs (AMD EPYC).", "Together these used 5.7 vCPU-minutes."]}}